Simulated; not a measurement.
{"formula": "CsNiUS3", "space_group": "Cmcm", "property": "plasma frequency and Fermi velocity", "method": {"name": "r²SCAN+rVV10", "program": "The DFT code and BoltzTraP2 26.3.1", "known_error": "In our tests on 28 metals, its plasma frequencies missed the measured ones by 13% in the median and were mostly too high, most of all in the magnets Fe and FeSn, at 1.7 and 2.6 times the measured."}, "notes": ["BoltzTraP2 interpolated the bands from 339 irreducible k-points. The sums over the Fermi surface are at 300 K, without spin–orbit coupling. The plasma frequency is Drude's, unscreened. All electrons are taken to have one mean free path λ, which isn't calculated. Correlations that make electrons heavier are left out.", "In reality an actinide's 5f bands are much changed by spin–orbit coupling and by correlation, which are left out, so these figures are only a rough guide wherever those bands reach the Fermi level.", "These are the figures of the magnetic order that is given, and can change much with that order.", "The remaining notes are on the crystal's structure and ground state.", "A partly filled 5f shell has several states in r²SCAN, and a calculation can end in one that is up to 0.1 eV per atom above the lowest, with another gap and another ranking of the magnetic orders.", "The ground state's moments on uranium are the spins alone, without the orbital moments that spin–orbit coupling brings. The real moments on uranium, and their order, may be quite different, or they may vanish.", "r²SCAN puts the filled 5f levels of uranium too high and the empty ones too low, which can close a gap, and then makes its magnetic order unreliable.", "Without a U, r²SCAN+rVV10 can turn an insulating sulfide or selenide with moments into a metal, as r²SCAN did GaV₄S₈ in our tests, though most such metals had no gap in HSE06 either.", "r²SCAN+rVV10 can give a metal moments that are too large, or that the real one lacks, and can choose the wrong order."], "caution": "Some of these results are doubtful; see the notes after them.", "values": {"plasma_frequency_eV": 1.35, "rms_fermi_velocity_1e5_m_per_s": 2.63, "resistivity_times_mean_free_path_1e-16_ohm_m2": 70.8, "lowest_plasma_frequency_eV": 0.08, "highest_plasma_frequency_eV": 2.23, "resistivity_times_mean_free_path_along_best_axis_1e-16_ohm_m2": 26.1, "resistivity_times_mean_free_path_along_worst_axis_1e-16_ohm_m2": null, "spin_polarisation_of_current_percent": 100}, "structure": {"cell": {"a": 3.894, "b": 15.154, "c": 10.2}, "sites": [["Cs", "4c", 0, 0.2618, 0.25], ["Ni", "4c", 0, 0.5322, 0.25], ["U", "4a", 0, 0, 0], ["S", "4c", 0, 0.9524, 0.25], ["S", "8f", 0, 0.3856, 0.5642]], "relaxed_in": "r²SCAN+rVV10", "starting_structure": "a calculated one from the Open Quantum Materials Database"}, "ground_state": {"method": "r²SCAN+rVV10", "program": "dft", "energy_above_hull_meV_per_atom": 0, "magnetic_order": "ferrimagnetic", "kind_of_order_is_decided_in_this_method": false}, "notes_on_the_results": {"notes": ["The plasma frequency is 2.23 eV along a, 0.71 along c and 0.08 along b, with a root mean square of 1.35.", "The resistivity times λ is 26.1 × 10⁻¹⁶ Ω m² along a, 253 along c and 21000 along b, with a harmonic mean of 70.8. A product of over 999 isn't given as a value, since it is only rough, and the k-mesh's noise can make it far too low.", "The mean plasma frequency is 1.35 eV for the majority spin and 0.00 eV for the minority spin, which add in squares. In these sums the two spins have 0.25 and 0.00 states per eV and atom. With one relaxation time, the current's spin polarisation is 100%, in favour of the majority spin.", "A plasma frequency under 0.2 eV may be mostly the k-mesh's noise.", "The remaining notes are on the crystal's structure and ground state.", "The magnetic order is undecided, since the lowest states are too close to rank with confidence."]}, "run_times": {"this_property": ["r²SCAN+rVV10 single point with band energies, 5 runs (12 atoms, 320 k-points, spin-polarised): from 21 s (bands at 64 k-points) to 37 s (bands at 320 k-points) on 16 vCPUs (AMD EPYC), summing to 2.6 min.", "BoltzTraP2, band interpolation and Boltzmann transport, 3 runs (12 atoms): from 5 s (11 bands, 64 irreducible k-points) to 6 s (11 bands, 339 irreducible k-points) on 4 vCPUs (Intel Xeon), summing to 16 s.", "Together these used 42 vCPU-minutes."]}}